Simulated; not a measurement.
{"formula": "FeCO3", "space_group": "R-3c", "property": "the elastic constants, and the bulk, shear and Young's moduli", "method": {"name": "small strains, starting from the crystal as relaxed in PBEsol", "program": "our DFT code", "run_in": "PBEsol", "as_run": ["Our DFT code strained the relaxed crystal, in PBEsol."], "by_quantity": ["bulk modulus: PBEsol, Hill's mean"], "in_general": "The cell is strained slightly along each independent direction, its atoms are relaxed, and the elastic constants are read from the stresses, in the ground state's own method and magnetic order. The moduli are Hill's means for a dense polycrystal at 0 K. They say how a perfect crystal gives at first, and nothing of when it yields or breaks. Our DFT code, VASP or ABINIT gives the forces and stresses, and our own scripts fit the constants to them. Outside our DFT code they also relax the atoms, and they correct VASP's stress for its cutoff."}, "notes": ["Our DFT code strained the relaxed crystal, in PBEsol."], "values": {"bulk_modulus_in_GPa": 122, "shear_modulus_in_GPa": 49, "Young's_modulus_in_GPa": 129}, "structure": {"cell": {"a": 4.663, "c": 14.964}, "sites": [["Fe", "6b", 0, 0, 0], ["C", "6a", 0, 0, 0.25], ["O", "18e", 0.2769, 0, 0.25]], "relaxed_in": "PBEsol", "starting_structure": "a measured one from the Crystallography Open Database"}, "notes_on_the_results": {"notes": ["Elastic constants in GPa (atoms relaxed under strains of about 1%, x along a and y in the plane of a and b, averaged over magnetic domains): C₁₁ = 239, C₁₂ = 109, C₁₃ = 82.1, C₃₃ = 135, C₄₄ = 42.8, C₁₄ = 18.7.", "A polycrystal, by Hill's mean: bulk modulus 122 GPa, shear modulus 48.8 GPa, Young's modulus 129 GPa, Poisson's ratio 0.32."]}, "run_times": {"this_calculation": ["Our DFT code, PBEsol relaxation in a fixed cell for the elastic constants, 9 runs (20 atoms, 960 k-points, spin-polarised): from 1.8 min (3 steps) to 13 min (6 steps) on 16 vCPUs, summing to 56 min."]}}